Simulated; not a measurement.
{"formula": "C14H10N2O2", "space_group": "P-1", "property": "effective masses", "method": {"name": "r²SCAN+rVV10 without spin–orbit coupling or phonons, as the bare bands' conductivity masses, averaged over each edge's carriers at 300 K", "program": "The DFT code and BoltzTraP2 26.3.1"}, "notes": ["A carrier's mass is the harmonic mean over directions.", "The distance to the next band is the least at one k-point, among the states within 0.1 eV of the edge.", "Values are capped at 50 mₑ. A heavier mass is only rough, and the interpolation's noise can make it far too light.", "Coordinates of k are in the reciprocal axes of the conventional cell."], "caution": "The crystal's structure or ground state is in some doubt; see the notes after the results.", "structure": {"cell": {"a": 8.011, "b": 8.831, "c": 8.896, "alpha": 120.05, "beta": 100.33, "gamma": 89.68}, "sites": [["C", "2i", 0.0177, 0.2023, 0.306], ["C", "2i", 0.0393, 0.7059, 0.7815], ["C", "2i", 0.0525, 0.9647, 0.7564], ["C", "2i", 0.1679, 0.7845, 0.9313], ["C", "2i", 0.222, 0.3358, 0.9237], ["C", "2i", 0.2397, 0.9535, 0.993], ["C", "2i", 0.2652, 0.2098, 0.9854], ["C", "2i", 0.2944, 0.3016, 0.7624], ["C", "2i", 0.3087, 0.7814, 0.4524], ["C", "2i", 0.3693, 0.0708, 0.1379], ["C", "2i", 0.3819, 0.2246, 0.1258], ["C", "2i", 0.3975, 0.6351, 0.618], ["C", "2i", 0.4143, 0.789, 0.601], ["C", "2i", 0.4705, 0.0653, 0.2778], ["H", "2i", 0.0192, 0.4255, 0.2697], ["H", "2i", 0.0098, 0.0435, 0.6979], ["H", "2i", 0.083, 0.3349, 0.8938], ["H", "2i", 0.1194, 0.2622, 0.422], ["H", "2i", 0.2137, 0.7197, 0.0046], ["H", "2i", 0.2528, 0.1688, 0.65], ["H", "2i", 0.2539, 0.3945, 0.7197], ["H", "2i", 0.2705, 0.467, 0.0358], ["H", "2i", 0.4337, 0.317, 0.7942], ["H", "2i", 0.4595, 0.9532, 0.2953], ["O", "2i", 0.2986, 0.5054, 0.5186], ["O", "2i", 0.4965, 0.3645, 0.2403], ["N", "2i", 0.1795, 0.0413, 0.9034], ["N", "2i", 0.223, 0.7767, 0.3297]], "relaxed_in": "r²SCAN+rVV10", "starting_structure": "a measured one from the Crystallography Open Database"}, "values": {"electron_mass_mₑ": 5.9, "electron_masses_by_direction_mₑ": {"at 5° from [011]": 2.3, "at 5° from the normal to the bc plane": 17, "at 2° from [01−1]": 47}, "electron_density_of_states_mass_mₑ": 8.9, "effective_density_of_conduction_states_at_300_K_per_cm3": 6.6e+20, "conduction_bottom_at": "near k = (−0.32, 0.07, 0.47)", "distance_to_the_next_conduction_band_eV": 0.09, "hole_mass_mₑ": 4.7, "hole_masses_by_direction_mₑ": {"along a": 1.6, "at 10° from c": "over 50", "normal to the ac plane": "over 50"}, "hole_density_of_states_mass_mₑ": 9.9, "effective_density_of_valence_states_at_300_K_per_cm3": 7.8e+20, "valence_top_at": "zone-boundary point k = (0.5, 0.5, −0.5)", "distance_to_the_next_valence_band_eV": 0.32}, "ground_state": {"method": "r²SCAN+rVV10", "program": "dft", "energy_above_hull_meV_per_atom": 248, "magnetic_order": "none"}, "notes_on_the_results": {"notes": ["Holes, whose edge lies at the zone-boundary point k = (0.5, 0.5, −0.5): 1.60 mₑ along a, 88 at 10° from c and 360 normal to the ac plane, with a harmonic mean of 4.71. Their density-of-states mass, with all bands and valleys, is 9.87 mₑ. At the edge's own wavevector, the next band lies 0.52 eV lower. Among the states within 0.1 eV of the edge, that vertical distance falls to about 0.32 eV.", "The remaining notes are on the crystal's structure and ground state.", "Its volume ends 7% smaller than in the measured structure from which it began. The calculation leaves out thermal and zero-point expansion.", "In our tests on crystals of molecules, so narrow a gap in r²SCAN+rVV10 was typically 25 to 40% narrower than HSE06's, which may itself be too narrow."], "on_the_method": {"known_error": "We have no test on crystals of molecules or on bands as narrow as its electrons' and holes', whose masses depend strongly on the functional, and whose real carriers often hop as small polarons."}}, "run_times": {"this_property": ["r²SCAN+rVV10 single point with band energies, 6 runs (56 atoms, 3×3×3 k-mesh): from 10 s (bands at 61 k-points) to 60 s (bands at 320 k-points) on 16 vCPUs, summing to 3.2 min.", "BoltzTraP2, band interpolation and Boltzmann transport (56 atoms, 4 bands, 400 irreducible k-points): 5 s on 4 vCPUs (Intel Xeon).", "Together these used 51 vCPU-minutes."]}}